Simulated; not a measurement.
{"formula": "La2NiSn", "space_group": "Pnma", "property": "relaxed structure and formation energy", "method": {"name": "r²SCAN", "program": "dft", "known_error": "On alloys and other crystals with few anions or none in our tests, it missed measured formation enthalpies by 0.05 eV per atom and volumes by 1.5% on average. Its competing phases and elements may have used any of our builds. Put on one zero, their energies agreed within 0.13 meV per atom in nine of ten, but about one magnetic run in fifty ended in another state."}, "notes": ["A learned potential took the relaxation's first steps, and DFT finished it. No distortion of lower symmetry was looked for, except any that an order of spins or orbitals brings, so the crystal may be unstable against one.", "The values with spin–orbit coupling rest on a further run, with no atom moved. All the others leave it out.", "The hull is built from a list of measured and predicted phases of these elements, in the same method. Most of those were relaxed by a learned potential and then loosely by DFT, which in a few left the potential's cell as it was.", "In our tests the cohesive energies of 22 transition metals missed by 0.4 eV per atom on average, and a compound carries its elements' errors in proportion.", "The states at the Fermi level are averaged over about 0.1 eV.", "A label such as La1 counts that element's sites, in the structure's order.", "The formation energy is relative to double hcp La, ferromagnetic fcc Ni and grey Sn.", "Our list of phases has no other structure of this formula, so none was compared.", "r²SCAN puts grey tin, the reference for Sn, about 0.1 eV per atom too far below white tin, the metal (against the real difference in Mehl et al., arXiv:2010.07168). So a metal's formation energy can be about 0.1 eV too high for each Sn atom, as our fit to measured intermetallics also finds, with a wide scatter. That changes its energy above the hull only where elemental Sn is a competing phase."], "values": {"formation_energy_eV_per_atom": -0.669, "energy_above_hull_meV_per_atom": 0, "cohesive_energy_eV_per_atom": 4.61, "band_gap_eV": 0.0, "states_at_fermi_level_per_eV_per_atom": 0.48, "unenhanced_sommerfeld_coefficient_mJ_per_K2_per_mol_of_atoms": 1.13, "density_g_per_cm3": 6.71, "volume_Å3_per_atom": 28.16, "magnetic_order": "none", "formation_energy_with_spin_orbit_eV_per_atom": -0.672, "band_gap_with_spin_orbit_eV": 0.0, "states_at_fermi_level_with_spin_orbit_per_eV_per_atom": 0.48, "dimensions_of_bonding": 3, "is_polar": false, "nearest_neighbours_Å": {"Ni–Ni": 2.63, "La–Ni": 2.7, "Ni–Sn": 2.74}, "neighbours": {"La1": "3 Ni (1 at 2.70 and 2 at 3.06 Å), 4 Sn (2 at 3.35 and 2 at 3.37 Å) and 5 La (1 at 3.47, 2 at 3.99 and 2 at 4.04 Å)", "La2": "3 Ni (1 at 3.00 and 2 at 3.04 Å), 4 Sn (2 at 3.36, 1 at 3.50 and 1 at 3.52 Å) and 5 La (1 at 3.47, 2 at 3.99 and 2 at 4.04 Å)", "Ni": "2 Ni at 2.63 Å, 6 La at 2.70 to 3.06 Å and 1 Sn at 2.74 Å", "Sn": "1 Ni at 2.74 Å and 8 La at 3.35 to 3.52 Å"}, "lowest_mixture_of_other_formulas": [{"formula": "La11Ni4Sn6", "space_group": "C2/m", "share_of_atoms": 0.875, "formation_energy_eV_per_atom": -0.713, "structure_is_by_analogy": true}, {"formula": "La7Ni16", "space_group": "I-42m", "share_of_atoms": 0.106, "formation_energy_eV_per_atom": -0.278, "structure_is_from": "the Materials Project"}, {"formula": "LaNi", "space_group": "Cmcm", "share_of_atoms": 0.018, "formation_energy_eV_per_atom": -0.264, "structure_is_from": "the Materials Project"}], "energy_above_that_mixture_meV_per_atom": -11}, "structure": {"cell": {"a": 8.435, "b": 4.601, "c": 11.609}, "sites": [["La", "4c", 0.0435, 0.25, 0.1955], ["La", "4c", 0.2846, 0.25, 0.9532], ["Ni", "4c", 0.4311, 0.25, 0.5224], ["Sn", "4c", 0.1684, 0.25, 0.6616]], "relaxed_in": "r²SCAN", "before_relaxation": {"source": "a guess, made by putting other elements into another crystal's structure, and relaxing or resizing it with learned potentials", "space_group": "Pnma", "cell": {"a": 8.393, "b": 4.597, "c": 11.752}, "sites": [["La", "4c", 0.0354, 0.25, 0.1987], ["La", "4c", 0.2786, 0.25, 0.9532], ["Ni", "4c", 0.4347, 0.25, 0.5194], ["Sn", "4c", 0.1738, 0.25, 0.6582]]}}, "notes_on_the_results": {"notes": ["The relaxed crystal is itself among the listed phases, one built by analogy with a form of La₂NiBi.", "No lower state came from starting with parallel or opposed spins."]}, "run_times": {"relaxation_and_ground_state": ["The learned potential PET-OMat, first guess at the structure, which DFT may not use (16 atoms): 9 s on 4 vCPUs (AMD EPYC).", "r²SCAN single point, 2 runs (16 atoms): 18 s (72 k-points, light settings) and 42 s (30 k-points, spin-polarised) on 4 vCPUs (AMD EPYC).", "r²SCAN single point, 9 runs (16 atoms): from 14 s to 29 s (both of those: 72 k-points, spin-polarised, light settings) on 16 vCPUs (AMD EPYC), summing to 3.0 min.", "r²SCAN relaxation (16 atoms, 96 k-points, 5 steps): 24 s on 16 vCPUs (AMD EPYC).", "r²SCAN single point with band energies (16 atoms, 120 k-points, bands at 126 k-points): 36 s on 16 vCPUs (AMD EPYC).", "r²SCAN single point with density of states (16 atoms, 48 k-points, 384-point k-mesh for the density of states): 21 s on 16 vCPUs (AMD EPYC).", "r²SCAN+SOC single point with density of states (16 atoms, 48 k-points, 384-point k-mesh for the density of states): 84 s on 16 vCPUs (AMD EPYC).", "Together these used 96 vCPU-minutes."]}}